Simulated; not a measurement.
{"formula": "Ti2Ni2Sn", "space_group": "Cmmm", "property": "Bader charges", "method": {"name": "r²SCAN, with Bader's analysis of the density", "program": "our DFT code", "known_error": "In our tests on over 100 crystals, our DFT code's and VASP's mean charges of an element differed by 0.01 e in the median, and by about 0.3 e at most, in perchlorates, where our DFT code's match a calculation with all the electrons."}, "notes": ["A Bader charge is not an oxidation state: in a salt it's usually smaller, and in an alloy it also counts how the atoms share the space.", "Our own script averages the atoms' charges, and gives any maximum of the density on a bond between two like atoms of a non-metal or metalloid to those atoms.", "Electrons between the atoms, as in an electride, count as an atom's unless the density has a maximum there.", "The values leave out spin–orbit coupling."], "values": {"mean_charges_e": {"Ti": 1.36, "Ni": -1.05, "Sn": -0.63}, "mean_basin_volumes_Å3": {"Ti": 10.8, "Ni": 15.0, "Sn": 25.0}}, "structure": {"cell": {"a": 3.883, "b": 12.842, "c": 3.073}, "sites": [["Ti", "4i", 0, 0.1448, 0], ["Ni", "4j", 0, 0.3037, 0.5], ["Sn", "2c", 0.5, 0, 0.5]], "relaxed_in": "r²SCAN", "starting_structure": "a calculated one from the Alexandria database"}, "ground_state": {"method": "r²SCAN", "program": "our DFT code", "energy_above_hull_meV_per_atom": 102, "magnetic_order": "none"}, "notes_on_the_results": {"notes": ["The remaining notes are on the crystal's structure and ground state.", "Another structure of this formula, one built by analogy in space group P4_2/mnm, lies 89 meV per atom below the crystal."]}, "run_times": {"this_property": ["Our DFT code, r²SCAN single point with Bader charges (5 atoms, 1,188 k-points): 38 s on 4 vCPUs (Intel Xeon)."]}}